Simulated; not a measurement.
{"formula": "KIBr6", "space_group": "P1", "property": "band gap", "method": {"name": "HSE06, without phonons or spin–orbit coupling, but for the values that name the coupling", "program": "dft", "known_error": "In our tests on 150 semiconductors to which it gave 1 to 4 eV, HSE06 missed the measured gap by 0.3 eV on average, and was up to about 1 eV too narrow in ionic ones."}, "notes": ["The change that spin–orbit coupling makes to the gap is from HSE06 made self-consistent with it.", "In our tests on 16 gaps under 4 eV, HSE06 with the coupling was 0.2 eV narrower than measured on average, and it can be 1 eV narrower in an ionic crystal.", "Coordinates of k are in the reciprocal axes of the conventional cell."], "caution": "The crystal's structure or ground state is in some doubt; see the notes after the results.", "structure": {"cell": {"a": 5.174, "b": 6.771, "c": 8.821, "alpha": 114.02, "beta": 90.37, "gamma": 98.01}, "sites": [["K", "1a", 0, 0, 0], ["I", "1a", 1.2782, 0.661, 0.298], ["Br", "1a", 0.4082, 0.68, 0.0017], ["Br", "1a", 0.5506, 0.323, 0.2327], ["Br", "1a", 0.5677, 0.0423, 0.7338], ["Br", "1a", 0.9281, 0.3335, 0.8319], ["Br", "1a", 0.9965, 0.9815, 0.3641], ["Br", "1a", 1.1556, 0.6355, 0.5833]], "relaxed_in": "r²SCAN+rVV10", "starting_structure": "a calculated one from the Open Quantum Materials Database"}, "values": {"band_gap_eV": 2.3, "gap_type": "indirect", "valence_top_at": "zone-boundary point k = (0.5, 0, 0)", "conduction_bottom_at": "zone-boundary point k = (0, 0.5, −0.5)", "least_direct_gap_eV": 2.37, "least_direct_gap_at": "zone-boundary point k = (0.5, 0, −0.5)", "band_gap_with_spin_orbit_eV": 2.23, "least_direct_gap_with_spin_orbit_eV": 2.31}, "ground_state": {"method": "r²SCAN+rVV10", "program": "dft", "energy_above_hull_meV_per_atom": 28, "band_gap_eV": 1.58, "band_gap_with_spin_orbit_eV": 1.54, "magnetic_order": "none"}, "notes_on_the_results": {"notes": ["The remaining notes are on the crystal's structure and ground state.", "The crystal's relaxation moved far from the starting structure.", "Started from a learned potential's guess instead, DFT relaxes the crystal into another form, with space group P1 and 35.88 Å³ per atom, which is 5 meV per atom lower.", "Another structure of this formula, one built by analogy with a form of KAuBr₆, in space group P-1, lies 21 meV per atom below the crystal."]}, "run_times": {"this_property": ["HSE06 single point with band energies, 2 runs (8 atoms): 16 s (18 k-points, bands at 2 k-points) and 40 s (45 k-points, bands at 8 k-points) on 16 vCPUs (Intel Xeon).", "HSE06+SOC single point with band energies (8 atoms, 18 k-points, bands at 2 k-points): 1.8 min on 16 vCPUs (Intel Xeon).", "Together these used 44 vCPU-minutes."]}}